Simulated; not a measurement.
{"material": "amorphous Si₉Se₉₁", "nominal_atomic_percent": {"Se": 91.0, "Si": 9.0}, "how_its_cells_were_made": "A learned potential (a NEP) cooled 6 melts of about 100 atoms (starting temperature 1200 K) at 0.7 K/ps, under 0.3 GPa, and another, PET-MAD, annealed them. VASP, in r²SCAN+rVV10 without spin, then relaxed each glass's atoms and volume at 0 K. The melts were cooled under a load, which was chosen to bring six trial glasses near their measured densities. So fast a quench leaves more disorder than a real glass has, and the composition may really crystallise or unmix.", "cell": "Number 3 of 6. One cell's values scatter about the glass's.", "atoms_in_the_cell": {"Se": 91, "Si": 9}, "structure": {"method": "A learned potential's quench, last relaxed in r²SCAN+rVV10 by our DFT code.", "cubic_cell_side_angstrom": 14.605, "positions_angstrom": {"Se": [[10.48, 14.17, 7.0], [6.95, 14.08, 6.54], [7.86, 0.42, 11.49], [9.47, 1.6, 10.3], [0.32, 5.39, 1.26], [9.94, 1.71, 6.9], [9.43, 5.42, 9.71], [6.53, 13.84, 9.92], [5.78, 2.61, 14.14], [4.3, 1.39, 10.79], [11.02, 2.49, 4.77], [7.13, 5.74, 2.25], [1.68, 0.28, 4.91], [8.41, 14.48, 0.47], [12.84, 5.61, 7.9], [5.07, 2.64, 3.21], [10.4, 6.1, 4.36], [9.6, 0.66, 2.33], [5.16, 9.46, 13.45], [11.75, 0.9, 1.36], [6.82, 13.0, 4.37], [2.88, 4.35, 13.2], [11.11, 14.49, 10.15], [3.98, 8.16, 2.68], [3.07, 1.56, 8.72], [9.57, 3.95, 3.73], [0.85, 2.06, 6.26], [5.48, 4.14, 6.45], [0.22, 5.43, 5.0], [7.96, 11.01, 4.75], [4.49, 6.15, 5.7], [13.33, 6.99, 5.87], [2.2, 11.83, 12.94], [10.68, 3.18, 13.23], [6.84, 8.85, 7.64], [0.8, 11.23, 2.52], [3.59, 4.22, 2.21], [6.42, 6.06, 12.67], [0.43, 7.76, 1.5], [11.81, 3.14, 0.7], [5.43, 6.91, 10.6], [0.55, 3.17, 9.71], [8.0, 10.48, 10.84], [11.89, 12.37, 2.63], [13.87, 13.94, 12.57], [11.35, 8.67, 2.4], [10.47, 8.43, 7.68], [6.43, 11.55, 1.55], [1.89, 14.15, 8.73], [13.83, 12.34, 5.87], [12.14, 4.53, 11.98], [11.65, 7.59, 11.13], [8.47, 12.16, 0.5], [4.88, 13.05, 0.59], [6.26, 9.51, 5.46], [0.46, 1.91, 0.27], [12.39, 10.47, 1.31], [9.43, 8.45, 0.99], [14.56, 0.26, 3.29], [0.17, 1.52, 12.6], [13.65, 4.65, 3.09], [5.51, 13.22, 12.92], [13.54, 1.05, 7.12], [1.55, 5.23, 10.05], [0.95, 10.94, 9.51], [1.21, 9.22, 5.58], [14.19, 9.08, 9.06], [4.15, 2.51, 5.35], [4.51, 10.59, 10.21], [9.81, 6.6, 14.28], [8.43, 5.22, 7.58], [7.45, 1.64, 6.11], [8.45, 7.42, 4.68], [2.48, 11.06, 5.81], [5.44, 3.41, 10.48], [9.97, 11.31, 11.85], [13.44, 10.08, 5.58], [11.42, 11.29, 9.98], [1.49, 6.46, 8.01], [11.57, 14.23, 12.51], [14.27, 0.09, 9.25], [3.68, 7.19, 7.64], [12.74, 3.52, 9.94], [2.62, 0.99, 0.6], [2.76, 11.98, 3.52], [8.03, 4.96, 0.29], [2.55, 8.19, 0.72], [2.09, 8.12, 11.74], [7.87, 12.05, 9.12], [13.74, 10.07, 12.67], [6.13, 7.93, 1.9]], "Si": [[13.96, 12.68, 3.61], [4.3, 8.67, 11.47], [8.54, 7.43, 6.96], [4.36, 11.33, 12.37], [3.63, 3.0, 0.29], [12.7, 9.56, 10.69], [1.19, 10.23, 11.68], [11.18, 6.75, 9.04], [5.1, 4.18, 12.6]]}}, "density": {"method": "The volume that VASP's r²SCAN+rVV10 gave after the learned potential's quench.", "known_error": "It was about 4% under the measured density in 32 chalcogenide glasses and films.", "g_per_cm3": 3.96}, "thermal_conductivity": {"method": "Calculated by the harmonic theory of Allen and Feldman, in r²SCAN+rVV10 without spin, by our plane-wave PAW DFT code. That relaxed the cell's atoms again at its volume, to 0.003 eV/Å, and found its force constants by perturbation theory, at 300 eV and Γ. They were interpolated to 4×4×4 wavevectors, with the long-ranged forces of the Born charges. A mode's diffusivity sums its couplings to the others by the heat flux, and we gave that sum's delta function a Gaussian's standard deviation of 0.38 meV, which is four spacings of the lower half of the modes. The modes have Bose–Einstein statistics, and the structure is frozen at every temperature. Anharmonicity, the long free paths of sound waves, any electrons' heat and a film's interfaces are left out.", "known_error": "It usually reads low, and it failed its check on changes. For about 35 chalcogenide glasses and films at room temperature, it gave a median of about 0.75 of the measured value, and 0.6 to 1.15 for eight in ten. Most bulk selenides read about 0.7, as did Ge₂Sb₂Te₅, the best-measured film, while one laboratory's films and two Te-rich glasses mostly read high. It followed the changes among bulk Ge–Ga–Se glasses, but among like tellurides it did worse than assuming none. Other temperatures are unchecked, and many such glasses soften or crystallise below 600 K.", "at_300_k_w_per_m_k": 0.131, "along_x_y_and_z_at_300_k_w_per_m_k": [0.133, 0.139, 0.12], "by_temperature_w_per_m_k": {"100 K": 0.121, "150 K": 0.127, "200 K": 0.129, "250 K": 0.13, "300 K": 0.131, "400 K": 0.131, "500 K": 0.132, "600 K": 0.132}}, "dielectric_response": {"method": "Perturbation theory in r²SCAN+rVV10 by our DFT code, on one shifted k-point, with the ions' part from the harmonic modes at Γ. One soft mode can dominate that part in a cell.", "known_error": "These weren't checked against measurements, and defect levels in a quenched cell's gap can inflate them. In 99 chalcogenide cells the electronic constant was a median 6% above that of a method in VASP, and the static one 9%.", "electronic_dielectric_constant": 6.78, "static_dielectric_constant": 8.28, "mean_born_charges_e": {"Se": -0.23, "Si": 2.32}}, "run_times": ["r²SCAN+rVV10 relaxation, perturbation theory with a field and Allen–Feldman sums in our DFT code (100 atoms): 1,256 s on 16 vCPUs (AMD EPYC)."]}